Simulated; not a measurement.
{"film": "amorphous In–Zn oxide (In:Zn = 1:1)", "defect": "one added F", "series": "Added F atoms in amorphous In–Zn oxide (In:Zn = 1:1), from site to site", "method": "Plane-wave PAW DFT in our DFT code, at the one k-point (¼, ¼, ¼) and at the film's own fixed lattice. r²SCAN found the structures, with the middle of a smooth cutoff at 330 eV in the searches and then at 540 eV. HSE06, DD-PBE0 and HISS are single points at those structures, at 510 eV. DD-PBE0 has 1/ε∞ = 0.248 of exact exchange, by the film's calculated ε∞, and HISS is a double range-separated hybrid. An even number of electrons was relaxed without spin, and then tested for a lower magnetic state in r²SCAN, but not in the hybrids. \"HSE06, relaxed\" is no single point, but has each structure converged again in HSE06. At each charge DFT relaxed starting structures about the site. Where a first round of those gave a form of the wanted sort, with an even number of electrons, a learned potential proposed more. The lowest form of that sort was taken, which needn't be the lowest in the cell. Where hops were searched, it then settled, step by step, into any lower minimum that it reaches with its charge kept, either over less than 0.2 eV or, if that minimum is no hop away, by a way no higher than its lowest hop. The film wasn't annealed about it. Only the ion F⁻ was searched, between the film's atoms or in the place of an O that it pushes out. The first starts lay within about 3.5 Å of the chosen O, and were followed wherever they relaxed to. A formation energy has the Fermi level at the same method's conduction edge, counts F from ½F₂ at rest, and has Kumagai and Oba's correction for a charge's images. The edges are from a 2×2×2 mesh through Γ. Electrons that spread over more than a quarter of the atoms are the band's, and give no value. Atoms' charges and spins, lengths and harmonic wavenumbers are r²SCAN's, the last with all but the defect's own atoms held. A free energy adds the ideal gases, those atoms' modes and an O₂'s spin states, less the chosen O's three modes for each O of the film that those atoms include or replace, and no other change in the film's vibrations or edges. To see whether the glass itself had relaxed, each of r²SCAN's forms was undone and relaxed, which can miss a gain. A form one hop away wasn't, and may include one. It's the end of a hop that was recorded, and others may end lower. In, Ga and Zn count as bonded to O, F or N within 2.65, 2.35 and 2.5 Å, and to Cl within 0.35 more. Two anions are bonded within 2.1 Å, or 2.3 with Cl. A metal's count of O leaves out an added O₂. Its bond to O is broken or made if it passes that length by 0.15 Å on both sides. Coordinates are in Å from the middle of the defect's anions, or from the O that has most of a lone hole, as are a form's distances to the chosen site and to other forms. The film's change leaves out any atom that is added or taken out, with its bonds.", "film's_making": "The film is modelled by 7 cubic, periodic and stoichiometric cells of 162 atoms, with no surface and no hydrogen of their own. A learned potential cooled each from a melt, at 10 K/ps from 1,900 to 700 K, at no pressure. 5 more of this film's cells were dropped for beginning to crystallise. r²SCAN relaxed the cells to zero pressure, though a cube keeps a shear stress of about 1 GPa, and aged them: it put a vacancy (neutral, and +2) or a proton at each O, or a hydride beside each metal atom, relaxed, undid that and relaxed again, and kept any form that was over 0.04 eV lower with no O–O or metal–metal bond. A wider search can still find lower ones. A sputtered or ALD film isn't made so, and its structure may differ.", "known_errors": "At 30 sites of ten such defects in three compositions, r²SCAN's search was repeated with up to twice the starts and other random shakes. Of their 55 forms, 51 kept their energy within 0.05 eV. The other four differed by 0.3 to 0.5 eV (20 to 35% of r²SCAN's mean gap), two each way, so a search can miss a lower form. In cells four times as large, relaxed again in r²SCAN at the lower cutoff and with no new search, 55 formation energies moved by 0.13 eV, and 39 levels by 0.12 (root mean squares; both about 9% of that gap). Those of charged added O, of two holes and of two trapped electrons moved by up to 0.5. At the same structures, 16 r²SCAN levels differed in VASP by 0.04 eV, and 47 formation energies by 0.08 (root mean squares; 3 and 6% of that gap).", "lab_check": "No energy or level of this defect in an amorphous film was compared with a measurement, so those and their trends with composition are unchecked. In crystals, the enthalpies of making ZnF₂ and GaF₃ from their metals' oxides and F₂, with O₂ given off, were compared with measured ones, at 298 K and with r²SCAN's harmonic modes. HSE06's were 2.5% off (0.05 eV for each F; a root mean square), within our bar of 0.2 eV, r²SCAN's and DD-PBE0's 3%, and HISS's 6%. HSE06's gap of amorphous InGaZnO₄ is 21% under measured ones, and DD-PBE0's and HISS's are 8 to 9% over.", "cell": {"atoms": "In36 Zn36 O90", "side_Å": 12.68, "film's_density_g/cm³": 6.32}, "site": "cell 3, site 139, an O that was chosen at random, apart from its cell's others", "cell's_gap_eV": {"r²SCAN": 0.83, "HSE06": 1.87, "DD-PBE0": 2.53, "HISS": 2.76, "HSE06, relaxed": 1.94}, "calculated_static_permittivity_in_the_correction": 14.6, "charges": [{"charge": "−1", "starting_structures": "45", "it_is": "a fluoride ion", "its_anions": [{"atom": "F", "its_metals_(and_how_many_O_each_has)": "Zn at 2.00 Å (3 O), Zn at 2.11 Å (4 O), Zn at 2.27 Å (4 O)", "Bader_charge_e": -0.81}], "from_the_chosen_site_Å": 4.56, "film's_change": {"furthest_move": "Zn by 0.82 Å", "move_over_0.5_Å": "3 Zn and 1 O", "bonds_broken": "4 Zn–O", "bonds_made": "3 Zn–O"}, "atoms_within_3.5_Å_xyz": "F 0.00 0.00 0.00; Zn 0.59 -1.90 -0.15; Zn -0.46 1.73 1.11; Zn -1.61 0.29 -1.57; O -2.20 1.31 0.03; O 2.36 -1.17 -0.42; O -0.09 -0.70 -2.61; O 0.97 2.57 0.13; O 0.29 -2.12 1.81; In 2.58 1.17 0.03; O -0.69 0.79 2.82; Zn -1.28 -1.08 2.51; Zn 1.81 -1.00 2.22; O -0.58 -3.18 -0.89; O -2.60 -1.44 -1.65; Zn -2.25 -2.56 -0.04; O 2.42 0.87 2.25; O -2.89 -1.30 1.44", "its_own_atoms'_wavenumbers_cm⁻¹": [416, 204, 167], "formation_energy_eV": {"r²SCAN": -2.54, "HSE06": -2.47, "DD-PBE0": -2.78, "HISS": -3.15, "HSE06, relaxed": -2.5}, "of_which_the_images'_correction_in_r²SCAN_eV": 0.05, "to_add_for_a_free_energy_eV": {"against": "1 bar of F₂", "100 °C": 0.31}}], "note_on_the_runs": "A run of rough relaxations has up to four, with the time of all and the steps of the longest.", "run_times": ["rough r²SCAN relaxations of a search, in our DFT code, 13 runs (162 to 163 atoms): 85 to 787 s each on 4 vCPUs (AMD EPYC, Intel Xeon).", "relaxations with a learned potential, and not DFT (163 atoms): 7 s on one shared H100.", "r²SCAN relaxation and single point, in our DFT code, 2 runs (162 to 163 atoms): 270 to 272 s each on 8 vCPUs (AMD EPYC, AMD EPYC 9755).", "single points in HSE06, DD-PBE0, HISS, with the search for lower states, in our DFT code (163 atoms): 59 s on one H100.", "HSE06 relaxation and single point, in our DFT code (163 atoms): 22 s on one H100.", "r²SCAN force constants by finite differences, in our DFT code, 2 runs (162 to 163 atoms): 219 to 285 s each on 8 vCPUs (AMD EPYC, AMD EPYC 9755).", "the molecule F₂ in each method, with its modes, in our DFT code (2 atoms): 193 s on 8 vCPUs (Intel Xeon).", "rough r²SCAN relaxations of a search, in our DFT code (162 atoms): 57 s on 8 vCPUs (AMD EPYC).", "single points in HSE06, DD-PBE0, HISS, with the search for lower states, in our DFT code (162 atoms): 51 s on one H200.", "HSE06 relaxation and single point, in our DFT code (162 atoms): 19 s on one H200.", "single points in r²SCAN, HSE06, DD-PBE0, HISS, with the search for lower states, in our DFT code (162 atoms): 109 s on one H200.", "single points in HSE06, with the search for lower states, in our DFT code (162 atoms): 41 s on one H200."]}